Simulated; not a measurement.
{"formula": "KGaH4", "space_group": "P4_2/nmc", "property": "spin–orbit splittings at the band edges", "method": {"name": "r²SCAN with spin–orbit coupling", "program": "dft", "known_error": "In our tests on 11 semiconductors with no atom heavier than tellurium, r²SCAN's split-off energies were typically 5% under the measured ones (in Carrier and Wei, arXiv:cond-mat/0403409), while its gaps are usually too narrow, and its spin splittings have had only one test against measurement (Sakano et al., arXiv:1205.3005)."}, "notes": ["The bands, and so the gap, were made self-consistent with spin–orbit coupling, with no atom moved.", "The crystal has an inversion, which with time reversal keeps every level twofold, so no band's spins are split.", "Coordinates of k are in the reciprocal axes of the conventional cell.", "The remaining notes are on the crystal's structure and ground state.", "The gap in r²SCAN is typically 20 to 30% too narrow, by our tests."], "structure": {"origin_choice": 2, "cell": {"a": 5.157, "c": 7.016}, "sites": [["K", "2a", 0.75, 0.25, 0.75], ["Ga", "2b", 0.75, 0.25, 0.25], ["H", "8g", 0.25, 0.0003, 0.6195]], "relaxed_in": "r²SCAN", "starting_structure": "a calculated one from the Alexandria database"}, "values": {"r²SCAN_gap_without_the_coupling_eV": 4.97, "r²SCAN_gap_with_the_coupling_eV": 4.95, "valence_top_at": "Γ", "conduction_bottom_at": "near k = (0, 0, 0.35)", "valence_spin_splitting_meV": 0, "valence_spin_splitting_coefficient_α_eV_Å": 0, "conduction_spin_splitting_meV": 0, "conduction_spin_splitting_coefficient_α_eV_Å": 0}, "ground_state": {"method": "r²SCAN", "program": "dft", "energy_above_hull_meV_per_atom": 12, "magnetic_order": "none"}, "notes_on_the_results": {"notes": ["Without the coupling, neither edge is a threefold level that lies clear of the other bands, so no split-off energy is given.", "The remaining notes are on the crystal's structure and ground state.", "The crystal lies 12 meV per atom above another structure of this formula, a measured one (COD 1534795) in space group Pnma."]}, "run_times": {"this_property": ["r²SCAN+SOC single point with band energies (12 atoms, 64 k-points, with a search for the band edges over many further k-points): 6 s on 16 vCPUs (AMD EPYC)."]}}